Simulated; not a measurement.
{"formula": "FeNi6As", "space_group": "P4/mmm", "property": "magnetic ground state among collinear orders", "method": {"name": "r²SCAN", "program": "dft", "known_error": "On metals of V to Ni other than oxides and halides in our tests, it told rightly whether a magnet has a net moment or is an antiferromagnet in 82 of 96, made strong magnets' net moments 14% too large on average, and gave moments to 13 of 22 that have no magnetic order. Its competing phases and elements may have used any of our builds. Put on one zero, their energies agreed within 0.13 meV per atom in nine of ten, but about one magnetic run in fifty ended in another state."}, "notes": ["The moments are spins alone, and a site's is that within a sphere whose radius is about 0.4 of its atom's shortest bond.", "A label such as Ni1 counts that element's sites, in the structure's order.", "Moments that are too large can reverse the polarisation's sign, as they do in iron.", "r²SCAN puts the magnetic metals Cr, Fe and Co too low in energy beside many of their compounds, so one that has been made can seem unstable, most of all where that element is among its competing phases.", "In our tests r²SCAN made most magnetic metals' net moments too large, a few by over half. A weak moment can be several times too large, and even a large one may not be real."], "caution": "Some of these results are doubtful; see the notes after them.", "structure": {"cell": {"a": 3.529, "c": 7.114}, "sites": [["Fe", "1a", 0, 0, 0], ["Ni", "1c", 0.5, 0.5, 0], ["Ni", "1d", 0.5, 0.5, 0.5], ["Ni", "4i", 0, 0.5, 0.2448], ["As", "1b", 0, 0, 0.5]], "relaxed_in": "r²SCAN", "starting_structure": "a calculated one from the Alexandria database"}, "values": {"magnetic_order": "ferromagnetic", "kind_of_order_is_decided_in_this_method": false, "net_moment_μB_per_formula_unit": 6.7, "magnetisation_T": 0.88, "site_moments_μB": {"Fe": 3.24, "Ni1": 0.82, "Ni2": 0.4, "Ni3": 0.64, "As": 0.06}, "spin_polarisation_at_fermi_level_percent": -47, "list_of_orders": [{"order": "parallel spins", "energy_meV_per_magnetic_atom": 0}, {"order": "spins opposed in none of the Fe–Fe pairs at 3.53 Å, none at 4.99 Å and all at 7.11 Å", "energy_meV_per_magnetic_atom": 1.0}, {"order": "spins opposed in 1/4 of the Fe–Fe pairs at 3.53 Å, half at 4.99 Å and all at 7.11 Å", "energy_meV_per_magnetic_atom": 29}, {"order": "spins opposed in half of the Fe–Fe pairs at 3.53 Å, half at 4.99 Å and all at 7.11 Å", "energy_meV_per_magnetic_atom": 39}, {"order": "spins opposed in all of the Fe–Fe pairs at 3.53 Å, none at 4.99 Å and all at 7.11 Å", "energy_meV_per_magnetic_atom": 63}]}, "ground_state": {"method": "r²SCAN", "program": "dft", "energy_above_hull_meV_per_atom": 40}, "notes_on_the_results": {"notes": ["By their coarse meshes of k-points, the list's energies can be several meV off.", "The polarisation is averaged over about 0.1 eV, and is negative since it favours the minority spin.", "The magnetic order is undecided, since the lowest states are too close to rank with confidence. One of them has opposed spins and no net moment, and the values are for another.", "This is the lowest state found from ten collinear starts. The list's distances and energies, per magnetic atom, are from rougher runs with fewer k-points, on the structure relaxed from parallel spins. With the two compared states relaxed and with the full k-points, the best other state lies 0.3 meV per magnetic atom higher. The list leaves out further states, from +54 up. The atoms that count as magnetic here are all of the Fe and 5/6 of the Ni."]}}